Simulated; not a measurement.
{"formula": "RbHTe", "space_group": "Amm2", "property": "refractive index and optical absorption", "method": {"name": "r²SCAN+rVV10 by independent particles, moved to HSE06's gap, without excitons, local fields, phonons or spin–orbit coupling", "program": "dft", "known_error": "In our tests on 54 crystals with direct gaps over 1.2 eV, it missed the refractive index measured below the gap by 3% on average, while Abbe numbers were about a quarter too high, and absorption near the edge was often only half the measured."}, "notes": ["Local fields, which are strong in a molecule or a molecular ion, would lower the index most along its bonds, and can halve the birefringence. If p, d or f levels of Te form a band edge, spin–orbit coupling mixes them, which can brighten a weak or forbidden transition, though not one that parity forbids, and can shrink the spread between polarisations.", "The onsets share the error of HSE06's gap. In our tests on 150 semiconductors to which it gave 1 to 4 eV, HSE06 missed the measured gap by 0.3 eV on average, and was up to about 1 eV too narrow in ionic ones.", "Coordinates of k are in the reciprocal axes of the conventional cell.", "The remaining notes are on the crystal's structure and ground state.", "Without spin–orbit coupling, a narrow gap in r²SCAN+rVV10 of a compound of Sb, Te, Hg or Tl can be too wide as well as too narrow.", "With spin–orbit coupling a gap in r²SCAN+rVV10 is usually too narrow, so it needn't be nearer the real one than the gap without."], "caution": "Some of these results are doubtful; see the notes after them.", "values": {"refractive_index_at_long_wavelengths": 2.16, "electronic_permittivity": 4.67, "refractive_index_at_589_nm": 2.43, "refractive_index_at_589_nm_by_polarisation": {"along a": 3.19, "along b": 1.95, "along c": 1.92}, "birefringence_at_long_wavelengths": 0.785, "birefringence_at_589_nm": 1.272, "abbe_number": null, "onset_of_direct_absorption_at_1_per_μm_eV": 2.91, "onset_above_band_gap_eV": 1.76, "onset_of_direct_absorption_at_10_per_μm_eV": 2.94, "direct_absorption_at_589_nm_per_μm": 0.47, "efficiency_of_an_ideal_solar_cell_0.5_μm_thick_by_direct_absorption_percent": 5.8}, "structure": {"cell": {"a": 6.424, "b": 5.845, "c": 10.003}, "sites": [["Rb", "2a", 0, 0, 0], ["Rb", "2b", 0.5, 0, 0.3294], ["H", "4d", 0, 0.0644, 0.3034], ["Te", "4c", 0.2807, 0, 0.6645]], "relaxed_in": "r²SCAN+rVV10", "starting_structure": "a calculated one from the Alexandria database"}, "ground_state": {"method": "r²SCAN+rVV10", "program": "dft", "energy_above_hull_meV_per_atom": 10, "magnetic_order": "none"}, "notes_on_the_results": {"notes": ["Every transition is moved up by 0.53 eV, which makes the least direct gap 1.66 eV, as in HSE06. The band gap in HSE06 is 1.14 eV, and without phonons nothing is absorbed between the two.", "The transition across r²SCAN+rVV10's least direct gap, at a point near k = (0.5, 0.62, 0), is weak: its Kane energy 2|p|²/m is 0.01 eV, as a mean over polarisations (0.00 along a, 0.03 along b and 0.00 along c). The first transition at that point whose mean Kane energy is 1 eV or more lies 1.32 eV higher.", "Direct absorption that is under 1 per μm, but can still matter in a thick piece, begins at the least direct gap of 1.66 eV.", "Some polarisation reaches 1 per μm at 2.90 eV, and at 4.12 eV all of them do, a spread of 1.22 eV. By axis, it is first reached at 2.90 eV along a, 3.81 eV along b and 4.12 eV along c.", "Up to 9 eV, the mean ε₂, smoothed by 0.1 eV, has peaks of 12 at 3.1 eV, 7.1 at 5.9 eV and 3.1 at 8.4 eV.", "Light of 589 nm lies above the direct gap, so the index there is the real part of a complex one, which we haven't tested and which can change fast with the wavelength. The mean index rises by 0.3369 from 656 to 486 nm, for an Abbe number of 4.2, which doesn't count, since the crystal absorbs at or near those wavelengths.", "Sunlight (AM1.5G) offers 42.7 mA/cm² above the band gap of 1.14 eV, of which a film 500 nm thick on a mirror, with no reflection at its front, absorbs 7.8 by direct transitions. With only the radiative loss of a perfect absorber with that gap, a film's efficiency would be 5.8%. With so indirect a gap a real film also absorbs with a phonon's help, as silicon does, and could be far more efficient.", "Spin–orbit coupling, which is left out, narrows the least direct gap by 0.21 eV, and may move the onsets by as much. The absorption at 589 nm could then be much stronger.", "The remaining notes are on the crystal's structure and ground state.", "Learned potentials relaxed some other structures of this formula and put them higher, and DFT didn't calculate them, so one may still be lower."]}, "run_times": {"this_property": ["HSE06 single point with band energies (6 atoms, 90 k-points, bands at 6 k-points): 17 s on 16 vCPUs (Intel Xeon).", "r²SCAN+rVV10 single point with independent-particle optics (6 atoms, 180 k-points, 45-point k-mesh for the optics, 60 bands, k·p interpolation between the k-points): 60 s on 4 vCPUs (Intel Xeon).", "r²SCAN+rVV10 single point with independent-particle optics (6 atoms, 180 k-points, 1 k-point for the optics, 11 empty bands): 37 s on 4 vCPUs (Intel Xeon).", "Together these used 11 vCPU-minutes."]}}